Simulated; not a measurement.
{"material": "Hf0.5Zr0.5O2 with Ca on 3.12% of the cation sites and compensating vacancies on 1.56% of the O sites, as a (001) film at +1% biaxial strain", "series": ["Hf0.5Zr0.5O2 with 1 X on cation sites and 1 anion vacancy, in a cell of 32 formula units, as a (001) film at +1% strain: the element X changes", "Hf0.5Zr0.5O2 with 1 Ca on cation sites and 1 anion vacancy, in a cell of 32 formula units, as a (001) film: the strain changes", "Fluorite oxides with 1 Ca on cation sites and 1 anion vacancy, in a cell of 32 formula units, as a (001) film at +1% strain: the host changes"], "method": "Plane-wave PAW DFT in our DFT code, with static nuclei, in a neutral periodic cell of 32 formula units, Zr16Hf15CaO63. Structures were searched with the learned potential PET-MAD, which also proposed the steps, and relaxed on r²SCAN+rVV10's forces at the k-point (¼, ¼, ¼). Values in r²SCAN, PBEsol and LDA are each relaxed again in that functional, on its own lattice, and HSE06's are single points on the r²SCAN+rVV10 structures. Energies, gaps and charges are taken on four k-points that include Γ, after a search for lower electronic states, which also tries spin in the main method, and in the others if the gap is narrow. A gap is between the last filled and the first empty level there, a defect's included. The smooth cutoff is centred at 570 eV, or 510 eV in HSE06. The film is a bulk cell with no surfaces, whose plane is held at this strain from the same composition's stress-free polar phase (positive is tensile). It can stretch and shear out of that plane. The polar phase's long axis is a, its polar and spacer layers alternate along b, and its polar axis is c. Space groups are those of the pure oxides. Each phase was tested for a plateau by relaxing its atoms further, towards 0.001 eV/Å, and then its cell if they moved, and any fall of over 0.5 meV per formula unit was kept. The cations are in one fixed quasi-random arrangement. Coordinations are Hoppe's effective ones, with their weighted bond lengths. PET-MAD tried each compensating vacancy or guest anion on each site in turn, separately in each stress-free phase. The search for the tetragonal phase leans against forms in which Hf and Zr lose their eighth bond, and of two searches for a sevenfold phase, one that keeps it whole is preferred to one that half collapses. Each rival phase is clamped to the same plane, in the lowest of the orientations that fit it best. The polar phase has the film's named orientation, and is listed again in its own lowest one, which is the fair match for its rivals. Lattices are in the first one's axes. The orientations that are tried follow the pure phase's shape and symmetry, so with dopants or vacancies an untried one can lie lower. The other methods keep the main one's orientations, which needn't be their lowest, as the functionals differ in how far they favour a denser one. A phase that wasn't found may last in an orientation that fits less well. Two cells' levels are lined up by the mean electrostatic potential at their O atoms. There is no vibrational, surface or interface energy.", "known_errors": ["The checks against measurements give mean differences, for r²SCAN+rVV10 unless another method is named. Our marks were set beforehand. A value's is in brackets, and changes between compositions or stresses have to be within 50% of their size, with 80% going the right way.", "The polar phase's lattice constants, against measured ones of HfO2 with Ce, Y or Zr and of ZrO2: 0.6% off on 16 values (mark 1%). This met our marks.", "The HSE06 gap, against a film of Hf0.5Zr0.5O2: 6% too high on 1 value (mark 10%). This met our marks.", "The tetragonal phase's energy over the monoclinic's at 0 K, against the heats of that change in hot HfO2 and ZrO2: 28% too high on 2 values (mark 30%); the change is 98% off. This missed our marks.", "Whether the dopants with which one lab found a high remanent polarisation (Y, La, Sr, Ba, Nd, Sm and Er) favour polar over monoclinic HfO2, at 6.25%, more than those with a low one (Al, Ga, In, Mg, Co and Ni): 42 of 42 pairs go the right way. This met our marks. The order within either group wasn't tested.", "Which way HfO2's phases move with more Y, Sr, Ba, Mg or Ce, against experiment: 5 of 6 go the right way. This met our marks. The wrong one is Mg's.", "Other dopants weren't checked, nor the effects of vacancies or strain.", "VASP's r²SCAN+rVV10 differs by 6% on 23 energies (of 36 meV per formula unit on average).", "In undoped crystals, on 33 energies (of 47 meV per formula unit on average), the differences from the RPA are 6% for r²SCAN+rVV10, 33% for r²SCAN, 13% for PBEsol, 35% for LDA and 50% for HSE06.", "A doped cell's stress-free phases are searched twice, the second time harder. So a lower form may remain.", "Another quasi-random arrangement of the dopants changed 84 energies between phases by 24% on average, and 28 meV per formula unit at most."], "energy_over_the_polar_phase_meV_per_formula_unit": {"monoclinic (P2₁/c)": {"r²SCAN+rVV10": -31.2, "r²SCAN": -44.0, "PBEsol": -47.8, "LDA": -37.9, "HSE06": -53.1, "methods_agree_on_the_sign": "yes"}, "antipolar orthorhombic (Pbca)": {"r²SCAN+rVV10": -19.3, "r²SCAN": -15.0, "PBEsol": -16.4, "LDA": -18.7, "HSE06": -11.3, "methods_agree_on_the_sign": "yes"}, "best-oriented polar": {"r²SCAN+rVV10": -5.7, "r²SCAN": -5.5, "PBEsol": -5.3, "LDA": -5.3, "HSE06": -4.7, "methods_agree_on_the_sign": "yes"}}, "lowest_of_these": {"r²SCAN+rVV10": "monoclinic", "r²SCAN": "monoclinic", "PBEsol": "monoclinic", "LDA": "monoclinic", "HSE06": "monoclinic"}, "changes": {"from": "Hf0.5Zr0.5O2 with Ca on 3.12% of the cation sites and compensating vacancies on 1.56% of the O sites, as a (001) film at 0% biaxial strain", "the monoclinic (P2₁/c) phase's energy over that of the polar phase in the film's named orientation, in meV per formula unit": {"r²SCAN+rVV10": -4.7, "r²SCAN": -3.7, "PBEsol": -5.2, "LDA": -6.5, "HSE06": -4.2, "methods_agree_on_the_sign": "yes"}, "the antipolar orthorhombic (Pbca) phase's energy over that of the polar phase in the film's named orientation, in meV per formula unit": {"r²SCAN+rVV10": -6.0, "r²SCAN": -4.9, "PBEsol": -5.7, "LDA": -6.5, "HSE06": -2.7, "methods_agree_on_the_sign": "yes"}, "the best-oriented polar phase's energy over that of the polar phase in the film's named orientation, in meV per formula unit": {"r²SCAN+rVV10": -5.7, "r²SCAN": -5.5, "PBEsol": -5.3, "LDA": -5.3, "HSE06": -4.7, "methods_agree_on_the_sign": "yes"}, "the polar phase's gap, in eV": {"r²SCAN+rVV10": -0.03, "r²SCAN": -0.02, "PBEsol": -0.02, "LDA": -0.03, "HSE06": -0.03, "methods_agree_on_the_sign": "too close to tell"}, "the polar phase's last filled and first empty levels, in eV": {"HSE06": [-0.01, -0.04]}}, "phases": {"polar orthorhombic (Pca2₁)": {"search": "PET-MAD relaxed 17 starts, of which 17 kept this phase, and r²SCAN+rVV10 refined 1.", "r²SCAN+rVV10": {"a_b_c_A": [5.306, 5.095, 5.053], "angles_deg": [89.9, 90.1, 90.0], "volume_per_cation_site_A3": 34.15, "by_element": {"Ca": {"coordination": 6.0, "bond_A": 2.309, "bader_charge_e": 1.58}, "Hf": {"coordination": 6.6, "bond_A": 2.135, "bader_charge_e": 2.73}, "Zr": {"coordination": 6.6, "bond_A": 2.15, "bader_charge_e": 2.69}, "O": {"coordination": 3.4, "bond_A": 2.144, "bader_charge_e": -1.36}}, "mean_anion_shifts_from_fluorite_A": {"tetragonal_along_a": 0.353, "polar_along_c": 0.266, "antipolar_along_c": 0.264}, "mean_stress_in_the_plane_GPa": 4.3, "rms_shift_from_the_pure_phase_A": 0.09}, "r²SCAN": {"a_b_c_A": [5.322, 5.106, 5.068], "angles_deg": [89.8, 90.1, 90.0]}, "PBEsol": {"a_b_c_A": [5.297, 5.089, 5.044], "angles_deg": [89.8, 90.1, 90.0]}, "LDA": {"a_b_c_A": [5.251, 5.051, 5.0], "angles_deg": [89.8, 90.1, 90.0]}, "gap_eV": {"r²SCAN+rVV10": 3.93, "r²SCAN": 4.01, "PBEsol": 3.54, "LDA": 3.5, "HSE06": 5.08}, "lowest_sites_found": [{"what": "anion vacancy", "bonded_sites": ["Ca", "Hf", "Zr"], "nearest_dopant_A": 2.0}]}, "monoclinic (P2₁/c)": {"search": "PET-MAD relaxed 22 starts, of which 22 kept this phase, and r²SCAN+rVV10 refined 4.", "r²SCAN+rVV10": {"a_b_c_A": [5.306, 5.095, 5.241], "angles_deg": [99.0, 90.0, 90.0], "volume_per_cation_site_A3": 34.98, "by_element": {"Ca": {"coordination": 5.9, "bond_A": 2.282, "bader_charge_e": 1.57}, "Hf": {"coordination": 6.7, "bond_A": 2.132, "bader_charge_e": 2.72}, "Zr": {"coordination": 6.6, "bond_A": 2.145, "bader_charge_e": 2.68}, "O": {"coordination": 3.4, "bond_A": 2.141, "bader_charge_e": -1.35}}, "mean_stress_in_the_plane_GPa": 3.1}, "r²SCAN": {"a_b_c_A": [5.322, 5.106, 5.271], "angles_deg": [99.2, 90.1, 90.0]}, "PBEsol": {"a_b_c_A": [5.297, 5.089, 5.251], "angles_deg": [99.4, 90.1, 90.0]}, "LDA": {"a_b_c_A": [5.251, 5.051, 5.197], "angles_deg": [99.3, 90.1, 90.0]}, "gap_eV": {"r²SCAN+rVV10": 4.22, "r²SCAN": 4.28, "PBEsol": 3.75, "LDA": 3.72, "HSE06": 5.35}, "last_filled_and_first_empty_levels'_shifts_from_the_polar_phase_eV": {"HSE06": [-0.05, 0.23]}, "lowest_sites_found": [{"what": "anion vacancy", "bonded_sites": ["Ca", "Hf", "Zr"], "nearest_dopant_A": 2.1}]}, "antipolar orthorhombic (Pbca)": {"search": "PET-MAD relaxed 18 starts, of which 18 kept this phase, and r²SCAN+rVV10 refined 2.", "r²SCAN+rVV10": {"a_b_c_A": [5.306, 5.095, 4.988], "angles_deg": [89.9, 89.8, 90.0], "volume_per_cation_site_A3": 33.71, "by_element": {"Ca": {"coordination": 6.0, "bond_A": 2.311, "bader_charge_e": 1.58}, "Hf": {"coordination": 6.7, "bond_A": 2.133, "bader_charge_e": 2.73}, "Zr": {"coordination": 6.7, "bond_A": 2.152, "bader_charge_e": 2.69}, "O": {"coordination": 3.4, "bond_A": 2.143, "bader_charge_e": -1.36}}, "mean_stress_in_the_plane_GPa": 2.6}, "r²SCAN": {"a_b_c_A": [5.322, 5.106, 5.002], "angles_deg": [89.9, 89.8, 90.0]}, "PBEsol": {"a_b_c_A": [5.297, 5.089, 4.982], "angles_deg": [89.9, 89.8, 90.0]}, "LDA": {"a_b_c_A": [5.251, 5.051, 4.942], "angles_deg": [89.9, 89.8, 90.0]}, "gap_eV": {"r²SCAN+rVV10": 4.34, "r²SCAN": 4.42, "PBEsol": 3.85, "LDA": 3.79, "HSE06": 5.48}, "last_filled_and_first_empty_levels'_shifts_from_the_polar_phase_eV": {"HSE06": [-0.12, 0.28]}, "lowest_sites_found": [{"what": "anion vacancy", "bonded_sites": ["Ca", "Hf", "Hf"], "nearest_dopant_A": 2.0}]}, "tetragonal (P4₂/nmc)": {"search": "PET-MAD relaxed 17 starts, of which 16 kept this phase, and r²SCAN+rVV10 refined 2.", "not_found": "In r²SCAN+rVV10 it relaxed to a structure nearer to the polar phase. It ended 0.09 Å rms from the pure polar phase, with 0 atoms over 0.7 Å from its sites, and 7% of the way to another variant of it. That end lies at +0.0 meV per formula unit from the polar phase."}, "best-oriented polar": {"search": "PET-MAD relaxed 18 starts, of which 18 kept this phase, and r²SCAN+rVV10 refined 2.", "r²SCAN+rVV10": {"a_b_c_A": [5.306, 5.095, 5.022], "angles_deg": [89.9, 89.9, 90.0], "volume_per_cation_site_A3": 33.94, "by_element": {"Ca": {"coordination": 5.9, "bond_A": 2.304, "bader_charge_e": 1.58}, "Hf": {"coordination": 6.7, "bond_A": 2.132, "bader_charge_e": 2.73}, "Zr": {"coordination": 6.6, "bond_A": 2.146, "bader_charge_e": 2.69}, "O": {"coordination": 3.4, "bond_A": 2.14, "bader_charge_e": -1.36}}, "mean_stress_in_the_plane_GPa": 2.3}, "r²SCAN": {"a_b_c_A": [5.322, 5.106, 5.035], "angles_deg": [89.8, 89.9, 90.0]}, "PBEsol": {"a_b_c_A": [5.297, 5.089, 5.015], "angles_deg": [89.8, 89.9, 90.0]}, "LDA": {"a_b_c_A": [5.251, 5.051, 4.975], "angles_deg": [89.8, 89.9, 90.0]}, "gap_eV": {"r²SCAN+rVV10": 3.98, "r²SCAN": 4.05, "PBEsol": 3.58, "LDA": 3.55, "HSE06": 5.12}, "last_filled_and_first_empty_levels'_shifts_from_the_polar_phase_eV": {"HSE06": [-0.01, 0.03]}}, "non-polar orthorhombic (Pbcn)": {"not_found": "It wasn't found without stress, so it wasn't tried as a film."}}, "r²SCAN+rVV10_structure_of_the_polar_phase": {"cell_A": [[10.611, 0.0, 0.0], [0.0, 10.191, 0.0], [-0.018, 0.025, 10.105]], "fractional_positions": {"Ca": "0.0121 0.0092 0.0053", "Hf": "0.0171 0.0094 0.4987; 0.9854 0.2412 0.7507; 0.0183 0.5041 0.4968; 0.9856 0.7417 0.2534; 0.2664 0.2408 0.4997; 0.2695 0.7440 0.5000; 0.4826 0.2428 0.2501; 0.4845 0.2414 0.7493; 0.5113 0.5048 0.0018; 0.5165 0.5076 0.5021; 0.4832 0.7418 0.2513; 0.7369 0.0117 0.7471; 0.7658 0.2427 0.9995; 0.7678 0.2417 0.5000; 0.7480 0.7375 0.0110", "Zr": "0.9860 0.2415 0.2480; 0.0145 0.5120 0.0024; 0.9912 0.7338 0.7318; 0.2329 0.0082 0.2505; 0.2328 0.0095 0.7509; 0.2627 0.2403 0.9980; 0.2360 0.5090 0.2490; 0.2358 0.5053 0.7514; 0.2662 0.7448 0.9993; 0.5161 0.0104 0.9995; 0.5170 0.0105 0.4983; 0.4855 0.7431 0.7495; 0.7378 0.0130 0.2452; 0.7347 0.5048 0.2543; 0.7354 0.5069 0.7538; 0.7643 0.7443 0.5012", "O": "0.1380 0.1488 0.1302; 0.1156 0.1445 0.3772; 0.1346 0.1426 0.6223; 0.1231 0.1567 0.8693; 0.0661 0.4133 0.1794; 0.1829 0.4077 0.4289; 0.0676 0.4090 0.6767; 0.1840 0.4151 0.9332; 0.1346 0.6470 0.1248; 0.1157 0.6431 0.3756; 0.1378 0.6423 0.6216; 0.1092 0.6452 0.8726; 0.0744 0.9044 0.1981; 0.1864 0.9121 0.4387; 0.0638 0.9105 0.6811; 0.1820 0.9010 0.9201; 0.3873 0.1076 0.1243; 0.3662 0.1099 0.3750; 0.3870 0.1093 0.6241; 0.3674 0.1059 0.8742; 0.3187 0.3429 0.1794; 0.4329 0.3429 0.4297; 0.3177 0.3406 0.6784; 0.4326 0.3418 0.9254; 0.3863 0.6068 0.1262; 0.3655 0.6089 0.3756; 0.3873 0.6073 0.6245; 0.3629 0.6086 0.8755; 0.3230 0.8430 0.1776; 0.4343 0.8431 0.4268; 0.3191 0.8414 0.6772; 0.4382 0.8423 0.9282; 0.6329 0.1460 0.1233; 0.6171 0.1452 0.3729; 0.6363 0.1458 0.6238; 0.6145 0.1431 0.8736; 0.5660 0.4078 0.1791; 0.6819 0.4084 0.4315; 0.5682 0.4101 0.6815; 0.6831 0.4134 0.9323; 0.6303 0.6407 0.1316; 0.6127 0.6441 0.3795; 0.6383 0.6424 0.6297; 0.6095 0.6415 0.8809; 0.5761 0.9027 0.1729; 0.6852 0.9096 0.4252; 0.5710 0.9097 0.6770; 0.6983 0.9090 0.9253; 0.8761 0.1191 0.1287; 0.8674 0.1062 0.3766; 0.8868 0.1083 0.6232; 0.8595 0.1179 0.8687; 0.8183 0.3478 0.1749; 0.9306 0.3430 0.4266; 0.8165 0.3429 0.6761; 0.9284 0.3534 0.9211; 0.8809 0.6107 0.1245; 0.8643 0.6091 0.3759; 0.8876 0.6018 0.6233; 0.8642 0.6446 0.8763; 0.8301 0.8502 0.1610; 0.9341 0.8398 0.4315; 0.8227 0.8439 0.6809"}}, "run_times": ["one phase's search with PET-MAD, and its r²SCAN+rVV10 relaxations in our DFT code, 5 runs (95 atoms): 426 to 1,090 s each on 4 vCPUs (AMD EPYC).", "one phase's search with PET-MAD, and its r²SCAN+rVV10 relaxations in our DFT code, 5 runs (95 atoms): 590 to 1,316 s each on 8 vCPUs (AMD EPYC).", "tighter r²SCAN+rVV10 relaxations of the phases in our DFT code, 5 runs (95 atoms): 54 to 251 s each on 8 vCPUs (AMD EPYC, Intel Xeon).", "one phase's r²SCAN+rVV10 relaxations in our DFT code as a clamped film, with starts and steps from PET-MAD, 5 runs (95 atoms): 148 to 656 s each on 8 vCPUs (AMD EPYC, Intel Xeon).", "r²SCAN+rVV10 single points in our DFT code, with a search for lower electronic states and Bader charges (95 atoms): 1,656 s on 8 vCPUs (AMD EPYC).", "the phases, bands and saddle relaxed again in r²SCAN, in our DFT code, with steps from PET-MAD (95 atoms): 6,339 s on 8 vCPUs (Intel Xeon).", "tighter r²SCAN relaxations of the phases in our DFT code (95 atoms): 267 s on 8 vCPUs (AMD EPYC).", "r²SCAN single points in our DFT code, with a search for lower electronic states (95 atoms): 901 s on 8 vCPUs (Intel Xeon).", "the phases, bands and saddle relaxed again in PBEsol, in our DFT code, with steps from PET-MAD (95 atoms): 3,075 s on 8 vCPUs (Intel Xeon).", "tighter PBEsol relaxations of the phases in our DFT code (95 atoms): 185 s on 8 vCPUs (AMD EPYC).", "PBEsol single points in our DFT code, with a search for lower electronic states (95 atoms): 168 s on 8 vCPUs (AMD EPYC).", "the phases, bands and saddle relaxed again in LDA, in our DFT code, with steps from PET-MAD (95 atoms): 3,310 s on 8 vCPUs (Intel Xeon).", "tighter LDA relaxations of the phases in our DFT code (95 atoms): 151 s on 8 vCPUs (Intel Xeon).", "LDA single points in our DFT code, with a search for lower electronic states (95 atoms): 266 s on 8 vCPUs (Intel Xeon).", "HSE06 single points in our DFT code, with a search for lower electronic states (95 atoms): 2,553 s on 16 vCPUs (Intel Xeon).", "HSE06 single points in our DFT code, with a search for lower electronic states (95 atoms): 154 s on one H100."]}